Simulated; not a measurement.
{"formula": "La5CuAg4", "space_group": "P4/mmm", "property": "relaxed structure and formation energy", "method": {"name": "r²SCAN", "program": "dft", "known_error": "On alloys and other crystals with few anions or none in our tests, it missed measured formation enthalpies by 0.05 eV per atom and volumes by 1.5% on average. Its competing phases and elements may have used any of our builds. Put on one zero, their energies agreed within 0.13 meV per atom in nine of ten, but about one magnetic run in fifty ended in another state."}, "notes": ["A learned potential took the relaxation's first steps, and DFT finished it. No distortion of lower symmetry was looked for, except any that an order of spins or orbitals brings, so the crystal may be unstable against one.", "The hull is built from a list of measured and predicted phases of these elements, in the same method. Most of those were relaxed by a learned potential and then loosely by DFT, which in a few left the potential's cell as it was.", "In our tests the cohesive energies of 22 transition metals missed by 0.4 eV per atom on average, and a compound carries its elements' errors in proportion.", "The states at the Fermi level are averaged over about 0.1 eV.", "A label such as La1 counts that element's sites, in the structure's order.", "The formation energy is relative to double hcp La, fcc Cu and fcc Ag.", "Our list of phases has no other structure of this formula, so none was compared."], "structure": {"cell": {"a": 3.781, "c": 18.917}, "sites": [["La", "1a", 0, 0, 0], ["La", "2g", 0, 0, 0.2037], ["La", "2g", 0, 0, 0.4092], ["Cu", "1d", 0.5, 0.5, 0.5], ["Ag", "2h", 0.5, 0.5, 0.1016], ["Ag", "2h", 0.5, 0.5, 0.3052]], "relaxed_in": "r²SCAN", "before_relaxation": {"source": "a calculated one from the Alexandria database", "space_group": "P4/mmm", "cell": {"a": 3.759, "c": 19.349}, "sites": [["La", "1a", 0, 0, 0], ["La", "2g", 0, 0, 0.2043], ["La", "2g", 0, 0, 0.4093], ["Cu", "1d", 0.5, 0.5, 0.5], ["Ag", "2h", 0.5, 0.5, 0.1018], ["Ag", "2h", 0.5, 0.5, 0.3058]]}}, "values": {"formation_energy_eV_per_atom": -0.228, "energy_above_hull_meV_per_atom": 19, "cohesive_energy_eV_per_atom": 3.73, "band_gap_eV": 0.0, "states_at_fermi_level_per_eV_per_atom": 0.78, "unenhanced_sommerfeld_coefficient_mJ_per_K2_per_mol_of_atoms": 1.83, "density_g_per_cm3": 7.3, "volume_Å3_per_atom": 27.04, "magnetic_order": "none", "dimensions_of_bonding": 3, "is_polar": false, "nearest_neighbours_Å": {"La–Cu": 3.18, "La–Ag": 3.29}, "neighbours": {"La1": "8 Ag at 3.29 Å and 6 La (4 at 3.78 and 2 at 3.85 Å)", "La2": "8 Ag (4 at 3.29 and 4 at 3.30 Å) and 6 La (4 at 3.78, 1 at 3.85 and 1 at 3.89 Å)", "La3": "4 Cu at 3.18 Å, 4 Ag at 3.32 Å and 6 La (1 at 3.44, 4 at 3.78 and 1 at 3.89 Å)", "Cu": "8 La at 3.18 Å [cube]", "Ag1": "8 La (4 at 3.29 and 4 at 3.30 Å) and 6 Ag (4 at 3.78, 1 at 3.84 and 1 at 3.85 Å)", "Ag2": "8 La (4 at 3.29 and 4 at 3.32 Å), 1 Cu at 3.68 Å and 5 Ag (4 at 3.78 and 1 at 3.85 Å)"}, "shortest_distances_of_other_pairs_Å": {"Cu–Cu": 3.78}, "lowest_mixture_of_other_formulas": [{"formula": "LaAg", "space_group": "Pnma", "share_of_atoms": 0.8, "formation_energy_eV_per_atom": -0.268, "structure_is_by_analogy": true}, {"formula": "LaCu", "space_group": "Pnma", "share_of_atoms": 0.2, "formation_energy_eV_per_atom": -0.162, "structure_is_from": "the Materials Project"}], "energy_above_that_mixture_meV_per_atom": 19}, "notes_on_the_results": {"notes": ["The relaxed crystal is itself among the listed phases, one from Alexandria.", "No lower state came from starting with parallel or opposed spins."]}, "run_times": {"relaxation_and_ground_state": ["The learned potential PET-MAD, first guess at the structure, which DFT may not use (10 atoms): 11 s on 4 vCPUs (AMD EPYC).", "r²SCAN single point, 9 runs (10 atoms): from 12 s (128 k-points, light settings) to 27 s (507 k-points) on 4 vCPUs (AMD EPYC), summing to 3.0 min.", "r²SCAN single point, 4 runs (20 atoms, spin-polarised, light settings): from 15 s (64 k-points) to 33 s (98 k-points) on 16 vCPUs (AMD EPYC), summing to 84 s.", "r²SCAN relaxation, 2 runs (10 atoms): 11 s (144 k-points, 5 steps) and 18 s (507 k-points, 4 steps) on 16 vCPUs (AMD EPYC).", "r²SCAN single point with band energies (10 atoms, 256 k-points, bands at 111 k-points): 14 s on 16 vCPUs (AMD EPYC).", "Together these used 46 vCPU-minutes."]}}